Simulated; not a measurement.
{"step": "Ti(CH3)Cl3* + H* → TiCl3* + CH4*", "face": "C54-TiSi₂(131)", "about": "Part of a network of reactions for the thermal atomic layer deposition of TiSi2 on itself. The slab was cut from the crystal at rev-vdW-DF2's lattice (a = 4.805, b = 8.267, c = 8.541 Å), and is 7.5 Å thick, with its lowest 50% of atoms held and Si and Ti outermost. In rev-vdW-DF2 its surface energy is 10% above that of the lowest face that was tried, (111), at chemical potentials midway between those of the film's equilibria with its two neighbouring solids. In rev-vdW-DF2's tests of this slab with Cl, CO and an adatom, a finer k-mesh than the energies' moved an energy of adsorption by up to 0.01 eV (0.8%), a wider cell (where the site was the same) by 0.008 eV (0.5%), and more held layers by 0.01 eV (0.7%), where the percentages are of those energies' mean size. By rev-vdW-DF2's static energies this ending would take up more Si even at the film's Si-poor limit, so a lone fragment here binds to a face that would probably be partly covered. The film is taken to be this form of the crystal, though it may grow in another, or be amorphous.", "method": "Plane-wave PAW DFT in our DFT code. rev-vdW-DF2 made the structures and vibrations, from starts that learned potentials proposed, and r²SCAN+rVV10, optB88-vdW and RPBE are single points on those structures. optB88-vdW is close kin to rev-vdW-DF2, so their agreement shows little, and RPBE has no dispersion, so it binds large fragments too weakly. A star marks what is adsorbed. Each fragment is alone in its cell on a clean face, where a film that grows is crowded and rough. Energies are electronic, with no zero-point energy unless they say so. The slab is Ti24Si48, with its lowest 36 atoms held, in a cell of 1.11 nm² by 25 Å, with a dipole correction. Its k-mesh is 2×2 shifted for structures and 3×3 shifted for energies, which are extrapolated from a Gaussian smearing of 0.2 eV. Each energy had a search for lower electronic states. rev-vdW-DF2's also tested for a magnet, and the other methods have spin only where it found one. Wavenumbers are with the slab held still, so by the reduced mass the stretch of a bond to one of its atoms is too low, by up to about half where that atom is much the lighter. Reactants and products are each at their lowest found, and apart, from runs that aren't among those timed here. For a metal complex that any cycle doses, a whole silane, H2, O2, O3 and N2O, that is only among the forms in which it lands from the gas. Atoms count as bonded within 1.22 times the sum of their covalent radii plus 0.1 Å, and hollows of different stacking aren't told apart.", "search": "The learned potential PET-MAD began 18 scans and 40 guesses with the bonds half made, and refined the lowest, which it also tried at 24 other places. Another learned potential climbed from 32 copies of the lowest tops. DFT tried 3 of the lowest paths, and a lower one may exist. Moves between sites and conformers are taken to be faster than the step. One calculator jumped between all these structures, which is the likely cause of any warning on its trajectory's energy.", "known_errors": ["Against 15 barriers of small molecules on Ru, Rh, Ir and NiAl, derived from measurements (three are those of functionals that match molecular beams, one of them RPBE), the mean absolute error was 0.41 eV (46% of the mean size) in rev-vdW-DF2, 0.50 (55%) in r²SCAN+rVV10, 0.35 (39%) in optB88-vdW and 0.16 (18%) in RPBE. On average rev-vdW-DF2 put the 7 from the gas 0.56 eV (77%) too low, the 5 splittings on the surface 0.29 eV (31%) too low and the 3 recombinations 0.28 eV (22%) too high. In rev-vdW-DF2, 29 differences between them of over 0.2 eV (0.87 on average) were 58% off, and 86% had the right sign. So rev-vdW-DF2 missed our pass mark (0.2 eV and 25%, with differences under 50% off and 85% right in sign). RPBE met it. Trends between faces are barely tested. No measured case had a halogen, a precursor or a large ligand, or was on Mo or a silicide.", "In all 26 whole reactions that were checked against tabulated enthalpies (of metal halides, carbonyls and RuO₄), all four methods put the way from the gaseous precursor to the film too far uphill, by a mean 1.6 to 1.9 eV a molecule (47% to 57% of the mean size). Their spread doesn't show this error, and how it's shared among the steps is unknown.", "A random 162 steps were searched again on PET-MAD alone, about three times as hard and from another seed. In rev-vdW-DF2 its top was over 0.1 eV lower (about 14% of a typical barrier) in 24, and that much higher in 11. Only 10 of the lower ones were converged saddles that lead to the products, and those were at most 0.5 eV lower.", "As a test of the program alone, VASP made r²SCAN+rVV10 single points on the same structures for 1099 steps of smaller fragments without spin. Its barriers differed from our DFT code's by a mean 0.004 eV (0.6% of their mean size), and by at most 0.03."], "outcome": "The top is a saddle that was converged on DFT's forces, with a negative curvature along its mode. DFT relaxations from its two sides gave the structures before and after it. Those could stop at 0.05 eV/Å, so either may be a shelf and no true minimum.", "top_above_the_reactants_eV": {"rev-vdW-DF2": 0.79, "r²SCAN+rVV10": 0.78, "optB88-vdW": 0.79, "RPBE": 0.64, "range": "0.15 eV, 20% of their mean size (0.01 eV without RPBE)"}, "reaction_energy_eV": {"rev-vdW-DF2": -1.2, "r²SCAN+rVV10": -1.38, "optB88-vdW": -1.26, "RPBE": -1.62, "range": "0.42 eV, 31% of their mean size (0.18 eV without RPBE)", "signs": "agree"}, "rates": {"about": "By transition-state theory, at kT/h over the highest in free energy of the top and the two sides, with no tunnelling, diffusion or count of equivalent paths. Where two fragments meet, a constant is per site, and is to be multiplied by both coverages. The adsorbate's atoms vibrate harmonically on a rigid slab, with imaginary modes and those under 50 cm⁻¹ raised to that, which understates the entropy of what is loosely bound.", "°C": [200, 300, 400], "forward": {"rev-vdW-DF2_zero_point_change_to_the_top_eV": -0.01, "rev-vdW-DF2_prefactor_over_the_top_at_300_°C_per_s": "1.4e+13", "log10_rate_constant_per_s": {"rev-vdW-DF2": [4.8, 6.3, 7.4], "r²SCAN+rVV10": [5.0, 6.5, 7.5], "optB88-vdW": [4.9, 6.4, 7.4], "RPBE": [6.5, 7.7, 8.5], "range": [1.7, 1.4, 1.1], "range_without_RPBE": [0.2, 0.2, 0.1]}}, "backward": {"rev-vdW-DF2_zero_point_change_to_the_top_eV": -0.14, "rev-vdW-DF2_prefactor_over_the_top_at_300_°C_per_s": "1.7e+11", "log10_rate_constant_per_s": {"rev-vdW-DF2": [-8.6, -5.1, -2.7], "r²SCAN+rVV10": [-10.3, -6.5, -3.9], "optB88-vdW": [-9.1, -5.5, -3.0], "RPBE": [-11.3, -7.4, -4.6], "range": [2.7, 2.3, 1.9], "range_without_RPBE": [1.7, 1.4, 1.2]}}}, "in_rev-vdW-DF2": {"apart": {"Ti(CH3)Cl3*": "Ti to 3 Si and 2 Ti; C to 1 Ti; Cl to 1 Ti; Cl to 2 Ti", "H*": "H to 2 Ti", "TiCl3*": "Ti to 3 Si and 2 Ti; Cl to 1 Ti (×2)", "CH4*": "C to 1 Ti"}, "along_the_path": {"before": {"eV_against_the_top_on_the_structures_mesh": -0.22, "parting_Ti1–C2_Å": 2.14, "forming_C2–H9_Å": 2.72, "bonded": "Ti to 3 Si and 2 Ti; Cl to 1 Ti (×2); H to 1 Si and 2 Ti"}, "top": {"eV_against_the_top_on_the_structures_mesh": 0.0, "parting_Ti1–C2_Å": 2.23, "forming_C2–H9_Å": 1.73, "bonded": "Ti to 3 Si and 2 Ti; Cl to 1 Ti (×2); H to 1 Si and 1 Ti"}, "after": {"eV_against_the_top_on_the_structures_mesh": -1.68, "parting_Ti1–C2_Å": 4.77, "forming_C2–H9_Å": 1.1, "bonded": "Ti to 3 Si and 2 Ti; Cl to 1 Ti (×2)"}}, "at_the_top": {"bonds_to_the_slab_Å": {"Ti1–Si(s)": [2.74, 2.76, 3.04], "Ti1–Ti(s)": [3.06, 3.23], "Cl6–Ti(s)": [2.39], "Cl7–Ti(s)": [2.34], "H9–Si(s)": [1.86], "H9–Ti(s)": [2.14]}, "own_bonds_Å": {"Ti1–C2": 2.23, "C2–H3": 1.11, "C2–H4": 1.1, "C2–H5": 1.1, "Ti1–Cl6": 2.54, "Ti1–Cl7": 2.48, "Ti1–Cl8": 2.27, "Ti1–H9": 1.86}, "bader_charge_e": -0.84, "bader_charges_e": {"Ti1": 1.59, "C2": -0.32, "H3": 0.01, "H4": 0.02, "H5": 0.01, "Cl6": -0.62, "Cl7": -0.62, "Cl8": -0.58, "H9": -0.32}, "work_function_eV": {"clean": 4.38, "with_it": 5.14}, "d_band_centre_of_the_bonded_atoms_when_clean_eV": 0.95, "largest_move_of_a_slab_atom_Å": 0.12, "wavenumbers_cm-1": "818i 54 63 79 82 132 142 161 195 206 213 258 263 282 304 380 402 652 729 975 1137 1242 1362 1394 2865 3005 3061", "structure_Å": "Ti1 0.00 0.00 1.85; C2 1.51 -1.37 2.75; H3 1.07 -1.05 3.72; H4 2.59 -1.16 2.78; H5 1.32 -2.44 2.60; Cl6 1.98 1.53 2.32; Cl7 -1.43 -1.97 2.35; Cl8 -1.32 1.34 3.11; H9 1.54 -0.77 1.13; Si(s) 0.80 -1.11 -0.54; Si(s) -1.90 0.11 -0.52; Si(s) -0.28 1.95 -0.06; Ti(s) -1.36 -2.30 0.03; Ti(s) 2.29 0.91 0.04"}}, "run_times": ["a search for a fragment's poses with the learned potential PET-MAD (80 atoms): 1,080 s on 16 vCPUs (AMD EPYC).", "a search for a step's saddles with the learned potential PET-MAD (81 atoms): 2,402 s on 16 vCPUs (Intel Xeon).", "rev-vdW-DF2 search for a saddle and its ends in our DFT code, with the learned potential PET-MAD choosing the steps, 2 runs (81 atoms): 658 to 1,414 s each on 16 vCPUs (AMD EPYC, Intel Xeon).", "rev-vdW-DF2 relaxation of a slab in our DFT code (72 atoms): 31 s on 16 vCPUs (AMD EPYC).", "rev-vdW-DF2 single point on a slab in our DFT code, with a search for lower electronic states, 3 runs (72 to 81 atoms): 14 to 407 s each on 16 vCPUs (AMD EPYC, Intel Xeon).", "r²SCAN+rVV10 single point on a slab in our DFT code, with a search for lower electronic states, 2 runs (72 to 81 atoms): 104 to 109 s each on 16 vCPUs (AMD EPYC).", "optB88-vdW single point on a slab in our DFT code, with a search for lower electronic states, 2 runs (72 to 81 atoms): 31 to 59 s each on 16 vCPUs (AMD EPYC, Intel Xeon).", "RPBE single point on a slab in our DFT code, with a search for lower electronic states, 2 runs (72 to 81 atoms): 40 to 98 s each on 16 vCPUs (Intel Xeon).", "searches for saddles and their ends with a learned potential, and not DFT (81 atoms): 16 s on one shared H100.", "rev-vdW-DF2 force constants of an adsorbate by finite differences in our DFT code, 2 runs (81 atoms): 308 to 404 s each on 16 vCPUs (Intel Xeon)."]}